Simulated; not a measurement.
{"formula": "Ag3InCl7", "space_group": "Cm", "property": "Bader charges", "method": {"name": "r²SCAN+rVV10, with Bader's analysis of the density", "program": "our DFT code", "known_error": "In our tests on over 100 crystals, our DFT code's and VASP's mean charges of an element differed by 0.01 e in the median, and by about 0.3 e at most, in perchlorates, where our DFT code's match a calculation with all the electrons."}, "notes": ["Sites are numbered by element in the order of the structure's list, and are given only where an element's atoms differ by 0.05 e or more.", "A Bader charge is not an oxidation state: in a salt it's usually smaller, and in an alloy it also counts how the atoms share the space.", "Our own script averages the atoms' charges, and gives any maximum of the density on a bond between two like atoms of a non-metal or metalloid to those atoms.", "Electrons between the atoms, as in an electride, count as an atom's unless the density has a maximum there."], "caution": "The crystal's structure or ground state is in some doubt; see the notes after the results.", "values": {"mean_charges_e": {"Ag": 0.72, "In": 1.72, "Cl": -0.56}, "charges_of_unlike_sites_e": {"Ag1": 0.67, "Ag2": 0.75, "Cl1": -0.63, "Cl2": -0.54, "Cl3": -0.48, "Cl4": -0.53, "Cl5": -0.59}, "mean_basin_volumes_Å3": {"Ag": 20.0, "In": 13.9, "Cl": 28.3}}, "structure": {"cell": {"a": 9.96, "b": 8.562, "c": 7.244, "beta": 115.8}, "sites": [["Ag", "2a", 0, 0, 0], ["Ag", "4b", 0.1116, 0.2385, 0.5543], ["In", "2a", 0.4717, 0, 0.867], ["Cl", "2a", 0.2244, 0, 0.8776], ["Cl", "2a", 0.7016, 0, 0.7465], ["Cl", "2a", 0.986, 0, 0.3513], ["Cl", "4b", 0.3708, 0.2009, 0.5745], ["Cl", "4b", 0.5906, 0.2073, 0.1131]], "relaxed_in": "r²SCAN+rVV10", "starting_structure": "a calculated one from the Alexandria database"}, "ground_state": {"method": "r²SCAN+rVV10", "program": "our DFT code", "energy_above_hull_meV_per_atom": 66, "magnetic_order": "none"}, "notes_on_the_results": {"notes": ["The basins leave out 2% of the cell, where the density is under 0.001 electrons per bohr³.", "The remaining notes are on the crystal's structure and ground state.", "The crystal's relaxation moved far from the starting structure.", "The ground state's Fermi level lies about 0.5 eV below a gap of about 1.9 eV, with 1 hole between them for every 11 atoms.", "By the formula's charges, there are holes on its Ag or its anions, which r²SCAN+rVV10 may spread too far. So the real crystal may have moments or a gap, as most other salts with such holes do in our calculations."]}, "run_times": {"this_property": ["Our DFT code, r²SCAN+rVV10 single point with Bader charges (11 atoms, 324 k-points): 45 s on 16 vCPUs (Intel Xeon)."]}}